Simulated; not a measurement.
{"formula": "KCuRhF6", "space_group": "Imma", "property": "Bader charges", "method": {"name": "r²SCAN+U (U = 3 eV on Cu), with Bader's analysis of the density", "program": "our DFT code", "known_error": "In our tests on over 100 crystals, our DFT code's and VASP's mean charges of an element differed by 0.01 e in the median, and by about 0.3 e at most, in perchlorates, where our DFT code's match a calculation with all the electrons."}, "notes": ["Sites are numbered by element in the order of the structure's list, and are given only where an element's atoms differ by 0.05 e or more.", "A Bader charge is not an oxidation state: in a salt it's usually smaller, and in an alloy it also counts how the atoms share the space.", "Our own script averages the atoms' charges, and gives any maximum of the density on a bond between two like atoms of a non-metal or metalloid to those atoms.", "The remaining notes are on the crystal's structure and ground state.", "In our tests on five chlorides and bromides, the gap in r²SCAN with a U was up to 1.5 eV too narrow. We have tested no fluoride, whose gap may be several eV too narrow.", "r²SCAN+U can choose the wrong magnetic order, or give one to a crystal that really has none.", "Where Cu is beyond divalent, the gap and the moments can be false: r²SCAN with a U gave both to LaCuO₃, whose films are paramagnetic metals (Wang et al., arXiv:2504.07369, 2025)."], "structure": {"cell": {"a": 6.983, "b": 7.27, "c": 10.776}, "sites": [["K", "4e", 0, 0.25, 0.5682], ["Cu", "4c", 0.25, 0.25, 0.25], ["Rh", "4a", 0, 0, 0], ["F", "4e", 0, 0.25, 0.3097], ["F", "4e", 0, 0.25, 0.9257], ["F", "16j", 0.213, 0.0473, 0.1164]], "relaxed_in": "r²SCAN+U (U = 3 eV on Cu)", "starting_structure": "a calculated one from the Alexandria database"}, "values": {"mean_charges_e": {"K": 0.94, "Cu": 1.47, "Rh": 1.68, "F": -0.68}, "charges_of_unlike_sites_e": {"F1": -0.72, "F2": -0.61, "F3": -0.69}, "mean_basin_volumes_Å3": {"K": 22.4, "Cu": 8.7, "Rh": 12.1, "F": 14.3}}, "ground_state": {"method": "r²SCAN+U", "program": "our DFT code", "energy_above_hull_meV_per_atom": 16, "magnetic_order": "antiferromagnetic"}, "notes_on_the_results": {"notes": ["The basins leave out 5% of the cell, where the density is under 0.001 electrons per bohr³."]}, "run_times": {"this_property": ["Our DFT code, r²SCAN+U single point with Bader charges (18 atoms, 144 k-points, spin-polarised): 37 s on 16 vCPUs (Intel Xeon)."]}}